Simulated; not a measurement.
{"reaction": "Zn(OiPr)2 → Zn(OH)(OiPr) + propene", "what": "Loss of an alkene from OiPr in diisopropoxozinc, in the gas", "ligands": {"OiPr": "isopropoxo", "OH": "hydroxo"}, "about": "Each species is calculated as one uncharged molecule in vacuum, in its lowest form found, whatever its form in a real solid, liquid or vapour. Molecules are chosen to fill series, and some have never been made.", "series": ["Loss of an alkene from OiPr in M(OiPr)2, in the gas", "Loss of an alkene from X in ZnX2, in the gas", "Loss of an alkene from OiPr in Zn(OiPr)Z, in the gas"], "method": {"program": "The DFT code, in Gaussian basis sets, with all electrons and scalar relativity (X2C).", "structures": "Shapes, conformers and spins were searched with the learned potential OrbMol-v2. The lowest few of each spin were then relaxed in PBE0-D3(BJ), which also gave the harmonic vibrations. That used x2c-TZVPPall on C and H, and the energies' basis on other atoms.", "energies": "Single points on those structures, each with a search for lower electronic states, in x2c-TZVPPall (quadruple zeta from K on) with added diffuse functions, and with no counterpoise correction. Open shells are unrestricted, and so is a singlet where that lowers it. Each species has the spin that is lowest in ωB97M-V, which is the main method. ωB97M(2) is a double hybrid.", "CCSD(T)": "On restricted Hartree–Fock orbitals, in x2c-TZVPPall, plus MP2's change on going to x2c-QZVPPall with added diffuse functions. Hf to Hg instead have cc-pwCVTZ-PP and cc-pwCVQZ-PP, with core potentials. The valence is correlated, with any shells just under it, and the rest is frozen. It isn't extrapolated to a complete basis.", "thermal_terms": "An ideal gas at 1 bar, of rigid rotors with PBE0-D3(BJ)'s unscaled harmonic vibrations. The entropy of modes under about 100 cm⁻¹ is damped by Grimme's formula. Only one conformer counts, so entropies and free energies of floppy molecules are rough. All the methods share these terms, and the spin–orbit shift.", "charges_and_bond_orders": "Intrinsic charges and spin populations come from the DFT code's own form of intrinsic atomic orbitals, and bond orders are Wiberg–Mayer indices in similar orbitals.", "spin_orbit_coupling": "Only degenerate radicals' first-order lowering is counted, from their PBE0 orbitals, or for a free atom from the DFT code's built-in PBE atom."}, "check_against_measurements": "This kind of step is unchecked, as the check had no such case. On 16 measured enthalpies of reductive elimination (of H2, CH4, SiH4 or a halogen, mostly from groups 13 and 14), ωB97M-V is off by a mean of 11 kJ/mol (3.7%), and passes the marks that were set beforehand.", "check_of_the_search": "Of 139 random reactions that were searched again, with 2.5 times the effort and other random starts, 0 of 263 species and 2 of 32 saddles came out over 4 kJ/mol lower. The largest fall in a barrier was 41 kJ/mol (13%). The reaction enthalpies moved by a mean of 0.1 kJ/mol (0.04%). That leaves out 1 whose repeat hadn't ended.", "products_less_reactants": {"enthalpy_at_298_K_kJ_per_mol": {"ωB97M-V": 57.0, "PBE0-D3(BJ)": 66.4, "r²SCAN-D4": 63.8, "ωB97M(2)": 60.0, "CCSD(T)": 59.0}, "agreement": "The 5 values agree on its sign. They span 9 kJ/mol, or 17% of ωB97M-V's.", "its_parts_kJ_per_mol": {"ωB97M-V electronic energy": 67.1, "spin–orbit shift": 0.0, "PBE0-D3(BJ) zero-point energy": -13.1, "heating to 298 K": 3.0}, "PBE0-D3(BJ)_entropy_at_298_K_J_per_mol_K": 191, "ωB97M-V_Gibbs_energy_at_1_bar_kJ_per_mol": {"298 K": 0, "500 K": -41, "700 K": -82}, "D3(BJ)_dispersion's_part_of_PBE0's_value_kJ_per_mol": 10.9}, "barrier": {"path": "One step, in the reactant's spin, in which a hydrogen moves from the alkyl group's second carbon to the ligand's donor atom, whose bond to that group breaks. No other mechanism was searched, and one may be faster.", "search": "It's the lowest found in 40 tries with the learned potential OrbMol-v2, refined in PBE0-D3(BJ). It was followed downhill to both sides in PBE0-D3(BJ) too.", "check_against_measurements": "This kind of step is unchecked, as the check had no such case. A check on 9 measured activation energies (of β-hydride elimination from alkyls of B, Al and Ga, and of the decay of SiH4, Si2H6 and GeH4) missed its marks, as only 5 gave a saddle in PBE0. With ωB97M-V added for such saddles, 9 of the same cases give one, and ωB97M-V is off by a mean of 10 kJ/mol (6.3%), and most on Si2H6, whose saddle lies under its products. Its changes between like molecules are 83% off, and too few are clear for a verdict.", "from_the_separate_reactants_to_the_saddle_without_tunnelling": {"enthalpy_at_298_K_kJ_per_mol": {"ωB97M-V": 252.3, "PBE0-D3(BJ)": 245.7, "r²SCAN-D4": 232.2, "ωB97M(2)": 252.5, "CCSD(T)": 256.4}, "agreement": "The 5 values agree on its sign. They span 24 kJ/mol, or 10% of ωB97M-V's.", "its_parts_kJ_per_mol": {"ωB97M-V electronic energy": 272.5, "spin–orbit shift": 0.0, "PBE0-D3(BJ) zero-point energy": -21.1, "heating to 298 K": 0.9}, "PBE0-D3(BJ)_entropy_at_298_K_J_per_mol_K": 14, "ωB97M-V_Gibbs_energy_at_1_bar_kJ_per_mol": {"298 K": 248, "500 K": 245, "700 K": 242}, "D3(BJ)_dispersion's_part_of_PBE0's_value_kJ_per_mol": 1.3}, "saddle_in_PBE0-D3(BJ)": {"imaginary_wavenumber_cm⁻¹": 1797, "breaking": [{"bond": "C–H", "length_Å": 1.432, "order": 0.4}, {"bond": "O–C", "length_Å": 1.826, "order": 0.51}], "forming": [{"bond": "O–H", "length_Å": 1.21, "order": 0.41}], "moving_hydrogen's_intrinsic_charge_e": 0.33, "centre's_intrinsic_charge_e": 1.37, "atoms_Å": "Zn 0.000 0.000 0.000; C -1.942 -2.685 -1.333; C -0.719 -2.465 -2.159; C -0.804 -1.913 -3.464; O 0.046 -0.949 -1.489; H -1.721 -2.776 -0.270; H -2.660 -1.878 -1.485; H -2.415 -3.617 -1.658; H 0.119 -3.116 -1.930; H -0.068 -2.215 -4.199; H -1.792 -1.676 -3.846; H -0.266 -0.861 -2.655; C -1.222 2.903 1.090; C -1.066 1.663 1.951; C -2.351 0.855 2.002; O 0.023 0.880 1.528; H -0.284 3.459 1.052; H -1.495 2.622 0.066; H -2.003 3.564 1.474; H -0.825 1.984 2.974; H -2.216 -0.038 2.612; H -3.177 1.437 2.416; H -2.642 0.543 0.991"}}, "rates": {"method": "Transition-state theory for this one path, with no tunnelling or recrossing. It's capped where the step or its reverse would outrun the collisions of hard spheres 5 Å across. It's the forward rate alone, in the high-pressure limit, so a small molecule at a reactor's pressure can be far slower, and a surface far faster. The rates aren't checked against measurements, and an error of 10 kJ/mol changes one 8-fold at 300 °C. The methods share their entropies, whose error can be tenfold too, and isn't in the spread.", "200 °C": {"log10_of_the_rate_per_s": {"ωB97M-V": -14.1, "PBE0-D3(BJ)": -13.4, "r²SCAN-D4": -11.9, "ωB97M(2)": -14.1, "CCSD(T)": -14.6}, "spread_across_methods_in_powers_of_ten": 2.7, "in_ωB97M-V": {"set_by": "the saddle", "ΔH_kJ_per_mol": 253, "log10_of_the_prefactor_of_exp(−ΔH/RT)_per_s": 13.8}}, "300 °C": {"log10_of_the_rate_per_s": {"ωB97M-V": -9.1, "PBE0-D3(BJ)": -8.5, "r²SCAN-D4": -7.3, "ωB97M(2)": -9.2, "CCSD(T)": -9.5}, "spread_across_methods_in_powers_of_ten": 2.2, "in_ωB97M-V": {"set_by": "the saddle", "ΔH_kJ_per_mol": 254, "log10_of_the_prefactor_of_exp(−ΔH/RT)_per_s": 14.0}}, "400 °C": {"log10_of_the_rate_per_s": {"ωB97M-V": -5.6, "PBE0-D3(BJ)": -5.1, "r²SCAN-D4": -4.1, "ωB97M(2)": -5.7, "CCSD(T)": -6.0}, "spread_across_methods_in_powers_of_ten": 1.9, "in_ωB97M-V": {"set_by": "the saddle", "ΔH_kJ_per_mol": 254, "log10_of_the_prefactor_of_exp(−ΔH/RT)_per_s": 14.1}}}, "species": [{"species": "Zn(OiPr)2", "name": "diisopropoxozinc", "formula": "C6H14O2Zn", "spin": "singlet", "starts_relaxed": {"by the learned potential": 36, "by DFT, until clearly higher": 3}, "in_PBE0-D3(BJ)": {"bonds_to_the_centre": [{"ligand": "OiPr", "count": 2, "distances_Å": {"Zn–O": 1.759}, "bond_order": 0.48, "relaxed_force_constant_N_per_m": 352, "ligand's_intrinsic_charge_e": -0.7}], "angles_degrees": {"O–Zn–O": [174]}, "centre's_charge_e": {"intrinsic": 1.4, "Bader": 1.21}, "dipole_moment_D": 1.53, "highest_filled_level_eV": -7.41, "orbital_gap_eV": 6.8, "zero_point_energy_kJ_per_mol": 513.1, "entropy_at_298_K_J_per_mol_K": 463, "strongest_harmonic_infrared_bands_[cm⁻¹,km/mol]": [[1010, 136], [1193, 232], [3023, 99], [3103, 161], [3133, 79]], "atoms_Å": "Zn 0.000 0.000 0.000; C 0.075 -2.822 -1.668; C 0.596 -1.517 -2.243; C -0.447 -0.834 -3.109; O 1.068 -0.661 -1.232; H 0.833 -3.289 -1.038; H -0.816 -2.637 -1.056; H -0.205 -3.525 -2.456; H 1.469 -1.743 -2.871; H -1.348 -0.623 -2.521; H -0.061 0.110 -3.497; H -0.743 -1.462 -3.953; C -0.759 3.013 1.053; C -1.665 1.815 1.273; C -2.742 1.727 0.208; O -0.926 0.621 1.361; H 0.017 3.049 1.818; H -0.272 2.945 0.072; H -1.319 3.951 1.080; H -2.156 1.932 2.249; H -3.370 0.850 0.372; H -3.379 2.614 0.205; H -2.286 1.644 -0.786"}}, {"species": "Zn(OH)(OiPr)", "name": "hydroxo(isopropoxo)zinc", "formula": "C3H8O2Zn", "spin": "singlet", "starts_relaxed": {"by the learned potential": 36, "by DFT, until clearly higher": 3}, "in_PBE0-D3(BJ)": {"bonds_to_the_centre": [{"ligand": "OH", "count": 1, "distances_Å": {"Zn–O": 1.756}, "bond_order": 0.51, "relaxed_force_constant_N_per_m": 372, "ligand's_intrinsic_charge_e": -0.71}, {"ligand": "OiPr", "count": 1, "distances_Å": {"Zn–O": 1.757}, "bond_order": 0.48, "relaxed_force_constant_N_per_m": 356, "ligand's_intrinsic_charge_e": -0.7}], "angles_degrees": {"O–Zn–O": [174]}, "centre's_charge_e": {"intrinsic": 1.41, "Bader": 1.21}, "dipole_moment_D": 1.73, "highest_filled_level_eV": -7.53, "orbital_gap_eV": 6.57, "zero_point_energy_kJ_per_mol": 290.6, "entropy_at_298_K_J_per_mol_K": 390, "strongest_harmonic_infrared_bands_[cm⁻¹,km/mol]": [[734, 110], [1011, 63], [1196, 113], [3104, 72], [3924, 60]], "atoms_Å": "Zn 0.000 0.000 0.000; O 0.677 1.576 0.377; H 1.065 2.032 -0.369; C 0.323 -2.983 1.242; C -0.196 -2.765 -0.167; C 0.903 -2.934 -1.199; O -0.835 -1.517 -0.296; H -0.478 -2.841 1.970; H 0.733 -3.987 1.370; H 1.124 -2.267 1.467; H -0.973 -3.515 -0.367; H 1.334 -3.938 -1.166; H 0.514 -2.757 -2.203; H 1.713 -2.219 -1.012"}}, {"species": "propene", "name": "propene", "formula": "C3H6", "smiles": "C=CC", "spin": "singlet"}], "run_times": ["search over shapes, conformers and spins, with the learned potential OrbMol-v2, 3 runs (9 to 23 atoms): 18 to 160 s each on 4 vCPUs (AMD EPYC, Intel Xeon).", "PBE0-D3(BJ) relaxations and vibrations, in the DFT code, 2 runs (14 to 23 atoms): 140 to 358 s each on 8 vCPUs (AMD EPYC).", "single points in four functionals, with PBE0's charges and bond orders, in the DFT code, 3 runs (14 to 23 atoms): 68 to 170 s each on 8 vCPUs (AMD EPYC).", "PBE0-D3(BJ) relaxations and vibrations, in the DFT code (9 atoms): 12 s on 4 vCPUs (AMD EPYC).", "single points in four functionals, with PBE0's charges and bond orders, in the DFT code (9 atoms): 27 s on 4 vCPUs (AMD EPYC).", "CCSD(T) in a triple-zeta basis, and MP2 in a quadruple-zeta one, in the DFT code, 2 runs (23 atoms): 26 to 34 s each on one H200.", "CCSD(T) in a triple-zeta basis, and MP2 in a quadruple-zeta one, in the DFT code (14 atoms): 122 s on 16 vCPUs (AMD EPYC).", "CCSD(T) in a triple-zeta basis, and MP2 in a quadruple-zeta one, in the DFT code (9 atoms): 7 s on 8 vCPUs (AMD EPYC).", "search for the saddle point, with the learned potential OrbMol-v2 (23 atoms): 674 s on 4 vCPUs (AMD EPYC).", "PBE0-D3(BJ) saddle search and vibrations, in the DFT code (23 atoms): 638 s on 8 vCPUs (AMD EPYC)."]}